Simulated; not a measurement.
{"formula": "La2MnRh3Sb4", "space_group": "P-4m2", "property": "magnetic ground state among collinear orders", "method": {"name": "r²SCAN", "program": "our DFT code", "known_error": "On metals of V to Ni other than oxides and halides in our tests, it told rightly whether a magnet has a net moment or is an antiferromagnet in 82 of 96, made strong magnets' net moments 14% too large on average, and gave moments to 13 of 22 that have no magnetic order. Its competing phases and elements may have used any of our builds. Put on one zero, their energies agreed within 0.13 meV per atom in nine of ten, but about one magnetic run in fifty ended in another state."}, "notes": ["The moments are spins alone, and a site's is that within a sphere whose radius is about 0.4 of its atom's shortest bond.", "A label such as Rh1 counts that element's sites, in the structure's order.", "The values with spin–orbit coupling rest on a further run, with no atom moved and the spins started along c. All the others leave it out.", "Moments that are too large can reverse the polarisation's sign, as they do in iron.", "In our tests r²SCAN made most magnetic metals' net moments too large, a few by over half. A weak moment can be several times too large, and even a large one may not be real."], "caution": "Some of these results are doubtful; see the notes after them.", "values": {"magnetic_order": "ferromagnetic", "kind_of_order_is_decided_in_this_method": true, "net_moment_μB_per_formula_unit": 4.02, "magnetisation_T": 0.21, "site_moments_μB": {"Mn": 3.97, "Rh1": 0.1, "Rh2": -0.05, "Sb3": -0.04}, "spin_polarisation_at_fermi_level_percent": -13, "with_spin_orbit": {"sizes_of_spin_moments_μB": {"Mn": 3.97}, "net_spin_moment_μB_per_formula_unit": 4.02}, "without_it_on_the_same_k_points": {"sizes_of_spin_moments_μB": {"Mn": 3.97}, "net_spin_moment_μB_per_formula_unit": 4.02}, "list_of_orders": [{"order": "spins opposed in half of the Mn–Mn pairs at 4.56 Å and all at 10.69 Å", "energy_meV_per_magnetic_atom": -6.6}, {"order": "spins opposed in half of the Mn–Mn pairs at 4.56 Å and none at 10.69 Å", "energy_meV_per_magnetic_atom": -1.3}, {"order": "spins opposed in none of the Mn–Mn pairs at 4.56 Å and all at 10.69 Å", "energy_meV_per_magnetic_atom": -0.3}, {"order": "parallel spins", "energy_meV_per_magnetic_atom": 0}, {"order": "spins opposed in all of the Mn–Mn pairs at 4.56 Å and none at 10.69 Å", "energy_meV_per_magnetic_atom": 1.8}]}, "structure": {"cell": {"a": 4.56, "c": 10.695}, "sites": [["La", "2g", 0, 0.5, 0.2535], ["Mn", "1a", 0, 0, 0], ["Rh", "1b", 0.5, 0.5, 0], ["Rh", "2g", 0, 0.5, 0.6183], ["Sb", "1c", 0.5, 0.5, 0.5], ["Sb", "1d", 0, 0, 0.5], ["Sb", "2g", 0, 0.5, 0.8633]], "relaxed_in": "r²SCAN", "starting_structure": "a calculated one from the Alexandria database"}, "ground_state": {"method": "r²SCAN", "program": "our DFT code", "energy_above_hull_meV_per_atom": 47}, "repeats": [{"of": "relaxation and ground state", "report": ["VASP relaxed La₂MnRh₃Sb₄ again in r²SCAN, from our DFT code's structure but with its own starting spins, with VASP's own PAW files and energies of the elements. Our DFT code's values are in brackets.", "It has space group P-4m2, with a = 4.559 Å (4.560 Å), c = 10.713 Å (10.695 Å), and no atom shifted by more than 0.006 Å within the cell.", "Formation energy: −0.882 eV per atom (−0.887).", "Volume: 22.26 Å³ per atom (22.24).", "Gap: 0.00 eV (0.00).", "Net moment: 4.06 μB per formula unit (4.02).", "Largest site moment: 3.98 μB (3.97).", "Magnetism: ferromagnetic, with a net moment of 4.06 μB per formula unit (μ₀M = 0.213 T). The moments within atomic spheres, whose radii are about 0.4 of each atom's shortest bond and so grow with it, are Mn 3.98, Rh1 0.12, Rh2 −0.04, Sb3 −0.04 μB.", "This is the lowest state found from six collinear starts (one more did not converge). On the structure relaxed from parallel spins, rougher runs with fewer k-points give the states these energies in meV per Mn, by the share of Mn–Mn pairs that are opposed: parallel, 0; none at 4.56 Å and all at 10.71 Å, +13.0; half at 4.56 Å and all at 10.71 Å, +23; half at 4.56 Å and none at 10.71 Å, +27; all at 4.56 Å and all at 10.71 Å, +28. The list leaves out further states, from +32 up."], "run_times": {"this_calculation": ["VASP, r²SCAN single point, 5 runs (10 atoms, spin-polarised, light settings): from 10 min (32 k-points) to 3.0 h (128 k-points) on 4 vCPUs, summing to 8.5 h.", "VASP, r²SCAN single point, 6 runs (spin-polarised): from 74 min (20 atoms, 50 k-points, light settings) to 3.5 h (20 atoms, 64 k-points, light settings) on 16 vCPUs (AMD EPYC), summing to 15 h.", "The learned potential PET-OMat, finite-difference Hessian to precondition DFT's relaxation (10 atoms): 7 s on 4 vCPUs (Intel Xeon).", "VASP, r²SCAN relaxation (10 atoms, 100 k-points, spin-polarised, 2 steps): 22 min on 16 vCPUs (AMD EPYC).", "VASP, r²SCAN single point, unfinished, 2 runs (spin-polarised): 6.0 h (40 atoms, 32 k-points, light settings) and 6.0 h (20 atoms, 98 k-points) on 16 vCPUs (AMD EPYC).", "VASP, r²SCAN single point with band energies (10 atoms, 196 k-points, bands at 78 k-points, spin-polarised): 31 min on 16 vCPUs (AMD EPYC).", "Together these used 476 vCPU-hours."]}}], "notes_on_the_results": {"notes": ["By their coarse meshes of k-points, the list's energies can be several meV off.", "The polarisation is averaged over about 0.1 eV, and is negative since it favours the minority spin.", "This is the lowest state found from seven collinear starts. The list's distances and energies, per Mn, are from rougher runs with fewer k-points, on the structure relaxed from parallel spins. With the two compared states relaxed and with the full k-points, the best other state lies 9.8 meV per Mn higher. The list leaves out further states, from +3.8 up."]}}